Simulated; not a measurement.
{"formula": "Sr2BiNiO6", "space_group": "I4/m", "property": "refractive index and optical absorption", "method": {"name": "r²SCAN+U by independent particles, moved to HSE06's gap, without excitons, local fields, phonons or spin–orbit coupling", "program": "dft", "known_error": "We have no test on magnets, and in our tests on 54 other crystals with direct gaps over 1.2 eV, it missed the refractive index measured below the gap by 3% on average."}, "notes": ["HSE06 can hold up moments and open a false gap in a compound that is really a metal, as many with one d electron or a mixed valence are.", "The onsets share the error of HSE06's gap. In our tests on 44 magnetic insulators of 3d metals, HSE06 missed the measured gap, mostly an edge of absorption, by 0.7 eV on average, and was usually too wide.", "Coordinates of k are in the reciprocal axes of the conventional cell.", "The remaining notes are on the crystal's structure and ground state.", "In our tests on oxides, the gap in r²SCAN with a U missed measured ones by 0.5 eV on average, and was about as often too wide as too narrow.", "r²SCAN+U can choose the wrong magnetic order, or give one to a crystal that really has none."], "caution": "Some of these results are doubtful; see the notes after them.", "values": {"refractive_index_at_long_wavelengths": 2.66, "electronic_permittivity": 7.07, "refractive_index_at_589_nm": 3.25, "refractive_index_at_589_nm_by_polarisation": {"across c": 3.62, "along c": 2.58}, "birefringence_at_long_wavelengths": 0.092, "birefringence_at_589_nm": 1.034, "abbe_number": null, "onset_of_direct_absorption_at_1_per_μm_eV": 1.79, "onset_above_band_gap_eV": 0.92, "onset_of_direct_absorption_at_10_per_μm_eV": 1.87, "direct_absorption_at_589_nm_per_μm": 24, "efficiency_of_an_ideal_solar_cell_0.5_μm_thick_by_direct_absorption_percent": 10.2}, "structure": {"cell": {"a": 5.524, "c": 8.447}, "sites": [["Sr", "4d", 0, 0.5, 0.25], ["Bi", "2a", 0, 0, 0], ["Ni", "2b", 0, 0, 0.5], ["O", "4e", 0, 0, 0.2448], ["O", "8h", 0.2052, 0.322, 0]], "relaxed_in": "r²SCAN+U (U = 2.4 eV on Ni)", "starting_structure": "a calculated one from the Alexandria database"}, "ground_state": {"method": "r²SCAN+U", "program": "dft", "energy_above_hull_meV_per_atom": 57, "magnetic_order": "ferromagnetic"}, "notes_on_the_results": {"notes": ["Every transition is moved up by 0.98 eV, which makes the least direct gap 1.79 eV, as in HSE06. The band gap in HSE06 is 0.87 eV, and without phonons nothing is absorbed between the two.", "The transition across r²SCAN+U's least direct gap, at a point near k = (0.02, 0.44, 0), is weak: its Kane energy 2|p|²/m is 0.43 eV, as a mean over polarisations (0.65 across c and 0.00 along c). The first transition at that point whose mean Kane energy is 1 eV or more lies 2.63 eV higher. But absorption is strong just above that gap, so the transition across the least direct gap doesn't describe the edge.", "The polarisations' onsets lie close together: their spread, from where one reaches 1 per μm to where all do, is 0.04 eV.", "Up to 9 eV, the mean ε₂, smoothed by 0.1 eV, has peaks of 7.8 at 2.1 eV, 6.2 at 3.6 eV, 4.5 at 4.5 eV and 2.2 at 6.8 eV.", "Light of 589 nm lies above the direct gap, so the index there is the real part of a complex one, which we haven't tested and which can change fast with the wavelength. The mean index doesn't rise from 656 nm to 486, where it is 4.14 and 2.36, so it has no Abbe number.", "Sunlight (AM1.5G) offers 52.1 mA/cm² above the band gap of 0.87 eV, of which a film 500 nm thick on a mirror, with no reflection at its front, absorbs 19.7 by direct transitions. With only the radiative loss of a perfect absorber with that gap, a film's efficiency would be 10.2%. With so indirect a gap a real film also absorbs with a phonon's help, as silicon does, and could be far more efficient. That is as uncertain as the absorption near the edge.", "The shift exceeds the gap that it corrects, so the strength of the absorption near the edge is uncertain. Where that absorption is strong, the index is uncertain too, even at long wavelengths. In a magnet one shift for all transitions is crude, and those within an ion's own shell, which colour many such crystals, are missing. If p, d or f levels of Bi form a band edge, spin–orbit coupling mixes them, which can brighten a weak or forbidden transition, though not one that parity forbids.", "The remaining notes are on the crystal's structure and ground state.", "The gap depends on the magnetic order: on the k-points of the final runs in r²SCAN+U, an order with opposed spins at +1.9 meV per Ni has a gap about 0.5 eV wider than the given order's."]}, "run_times": {"this_property": ["HSE06 single point with band energies, 2 runs (10 atoms, 4×4×4 k-mesh, bands at 3 k-points, spin-polarised): 26 s each on 16 vCPUs (AMD EPYC).", "PBEsol+U single point, 2 runs (10 atoms, 3×3×3 k-mesh, spin-polarised): 4 to 5 s each on 4 vCPUs (AMD EPYC).", "PBEsol+U search for the lowest filling of the orbitals (10 atoms, 3×3×3 k-mesh, spin-polarised, light settings): 25 s on 4 vCPUs (AMD EPYC).", "r²SCAN+U single point with independent-particle optics (10 atoms, 432 k-points, 89 bands, k·p interpolation between the k-points, spin-polarised): 29 s on 16 vCPUs (AMD EPYC).", "r²SCAN+U single point with independent-particle optics (10 atoms, 432 k-points, 1 k-point for the optics, 29 empty bands, spin-polarised): 24 s on 16 vCPUs (AMD EPYC).", "Together these used 30 vCPU-minutes."]}}